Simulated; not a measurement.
{"formula": "BeZnSi2P4", "space_group": "I-4", "property": "point defect", "of": {"defect": "O on P's site"}, "method": {"name": "r²SCAN supercell at one k-point, searched from several starting structures in PBEsol, corrected for its size, and set against HSE06's band edges", "program": "VASP 6.6.1, with our DFT code for the band edges and the permittivity, and pydefect 0.10.1 for the correction", "known_error": "Twenty donors' levels were 0.15 eV from measured ones on average, but the seven deeper than 0.1 eV were 0.4 off and the worst 1.4; formation energies were 0.5 eV off for Schottky and Frenkel pairs, nearly all in halides, and a like calculation of neutral oxygen vacancies was 0.8 eV off."}, "notes": ["Charges from +1 to −3 were calculated, in a supercell of 48 atoms whose images lie 9.8 Å apart. There, at one mean-value k-point, away from Γ, VASP relaxed 19 defect structures with PBEsol, and then, with r²SCAN, the best at each charge that the defect held. A relaxation stops, often at its first step in the second functional, once it is predicted to gain under 4 meV more in the first or 8 meV in the second, and that gain is counted. One that runs out of steps may have up to 50 meV left. The size correction (after Kumagai and Oba) uses a static permittivity of 10.5 to 10.8 by axis.", "O₂ is taken as no richer than at 1000 K and 1 bar, and all else is at 0 K.", "The remaining notes are on the crystal's structure and ground state.", "The gap in r²SCAN is typically 20 to 30% too narrow, by our tests."], "caution": "Some of these results are doubtful; see the notes after them.", "values": {"host_band_gap_eV": 1.97, "stable_charges": [1, 0, -1], "transition_levels": [{"charges": "+1/0", "above_valence_band_eV": 1.39, "below_conduction_band_eV": 0.58}, {"charges": "0/-1", "above_valence_band_eV": 1.4, "below_conduction_band_eV": 0.57}], "formation_energy_with_fermi_level_at_valence_band_top_eV": {"+1": 1.72, "0": 3.11, "-1": 4.51, "-2": 7.21}, "formation_energy_with_fermi_level_in_mid_gap_eV": 2.7, "growth_for_these_energies": {"favours_the_defect": "most", "chemical_potentials_from_elements_at_0_K_eV": {"O": -4.62, "P": -0.11}, "in_equilibrium_with": ["the phases into which the crystal would decompose, in its place", "solid BeSiP₂ from the Materials Project", "solid BeO from the Materials Project", "solid SiP from the Materials Project"]}, "unpaired_electrons": {"+1": 0, "0": 1, "-1": 0}, "capture_of_a_carrier": {"charge_before": 0, "captures": "hole", "zero_phonon_line_eV": 1.39, "relaxation_energy_eV": 1.07, "mean_phonon_energy_meV": 23, "huang_rhys_factor": 46.4, "classical_barrier_to_nonradiative_capture_eV": 0.02, "emission_peak_if_radiative_eV": null, "emission_width_at_300_K_eV": null}}, "structure": {"cell": {"a": 5.242, "c": 10.356}, "sites": [["Be", "2a", 0, 0, 0], ["Zn", "2c", 0, 0.5, 0.25], ["Si", "2b", 0, 0, 0.5], ["Si", "2d", 0, 0.5, 0.75], ["P", "8g", 0.2372, 0.2519, 0.8803]], "relaxed_in": "r²SCAN", "starting_structure": "a calculated one from the Open Quantum Materials Database"}, "ground_state": {"method": "r²SCAN", "program": "our DFT code", "energy_above_hull_meV_per_atom": 10, "magnetic_order": "none"}, "notes_on_the_results": {"notes": ["Aligned by the mean electrostatic potential, HSE06's valence-band top lies 0.33 eV below r²SCAN's, and its conduction-band bottom 0.07 eV above r²SCAN's, whose gap is 1.58 eV with the supercell's settings. Unless it is said below, a deep level stays put while those edges move, so its depth changes by that edge's shift.", "At a charge of +1, it has 2 Si at 1.72 Å, where P had 1 Be at 2.20 Å, 2 Si at 2.26 Å and 1 Zn at 2.34 Å (of which 1 Be is now 3.28 Å away and 1 Zn is now 3.01 Å away), and lies 0.7 Å off the site. At a charge of 0, with one unpaired electron and 53% of the atoms' spin on one Si, it has 1 Be at 1.63 Å, 1 Si at 1.69 Å and 1 Zn at 2.31 Å, where P had 1 Be at 2.20 Å, 2 Si at 2.26 Å and 1 Zn at 2.34 Å (of which 1 Si is now 3.04 Å away), and lies 0.6 Å off the site. At a charge of −1, it has 1 Be at 1.61 Å, 1 Si at 1.66 Å and 1 Zn at 2.29 Å, where P had 1 Be at 2.20 Å, 2 Si at 2.26 Å and 1 Zn at 2.34 Å (of which 1 Si is now 3.01 Å away), and lies 0.9 Å off the site.", "These energies put the crystal 10 meV per atom above its competing phases of other formulas, which is within the functional's error, so it is taken as level with them, which narrows the chemical potentials' range or fixes them.", "At a charge of 0 the defect can capture a hole from the valence-band top, which frees 1.39 eV. The atoms then move, by 7.7 amu^½ Å in mass-weighted distance, and give 1.07 eV to phonons, so the emission peaks at 0.33 eV. By the forces that set off that motion, the phonons' mean energy is 23 meV, and so the Huang–Rhys factor is 46. That makes the band 0.37 eV wide at half its height in the cold, and 0.57 eV at 300 K. The two states' parabolas cross 0.02 eV up, which is the classical barrier to capture without light. Any error in HSE06's gap passes into these energies. Stiff modes rule the phonons' mean energy, so the Huang–Rhys factor is a lower bound. By these energies so much of what the capture frees goes to phonons that it would hardly give light, so its peak and width are only for information. In our tests in GaN, this method's emission peaks were 0.15 to 0.9 eV too low.", "These further numbers aren't settled. At a charge of 0 the search for a trapped electron found one that is bound by 0.18 eV, but only 22% of it lies on its leading atom. The distortion that traps the electron costs 0.78 eV, so that its light would peak at 1.01 eV.", "With the Fermi level at the valence-band top, the formation energy is 10.19 eV at a charge of −3. By these runs that charge is never stable, and in a larger cell the defect may not keep it.", "At a charge of −2, where it isn't stable, the last carriers may be the band's own, which only so small a cell holds near the defect. The charge 0 is stable by only 0.01 eV, which is within this method's error, so it may not be stable at all. Only the nearest neighbours are listed, so longer bonds may be left out."]}, "run_times": {"this_property": ["Our DFT code, r²SCAN single point (8 atoms, 75 k-points): 6 s on 4 vCPUs (AMD EPYC).", "Our DFT code, HSE06 single point with band energies (8 atoms, 75 k-points, bands at 4 k-points): 61 s on 16 vCPUs (AMD EPYC).", "Our DFT code, r²SCAN single point with band energies (8 atoms, 128 k-points, bands at 4 k-points): 9 s on 4 vCPUs (AMD EPYC).", "Our DFT code, r²SCAN DFPT Γ-point phonons, permittivity and Born charges with their ground state (8 atoms, 5×5×5 k-mesh, further k-points of its own for the field's response): 15 s on 16 vCPUs (AMD EPYC).", "pydefect, finite-size charge corrections, 25 runs: 2 to 3 s each on 4 vCPUs (AMD EPYC), summing to 64 s.", "Its runs, timed or not, include those on the perfect crystal, and any on an element, but not those behind its hull of competing phases."]}}